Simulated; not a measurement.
{"formula": "Sc3ZnN", "space_group": "R-3c", "property": "electric field gradients and quadrupole couplings", "method": {"name": "r²SCAN", "program": "dft", "known_error": "In our tests on 74 crystals, 83 quadrupole couplings of various elements lay typically 10% from the measured ones, and within 25% four times in five, though small ones can be far off."}, "notes": ["The gradients are for atoms at rest. Vzz is the tensor's principal value of largest size. A coupling is the size of eQVzz/h, for the isotope's tabulated quadrupole moment Q (Stone, IAEA, INDC(NDS)-0833, 2021)."], "caution": "Some of these results are doubtful; see the notes after them.", "values": {"sites": {"Sc": {"Vzz_1e21_V_per_m2": -6.57, "asymmetry": 0.02, "Vzz_axis": "towards a neighbouring N", "isotope": "45Sc", "quadrupole_coupling_size_MHz": 35.0, "highest_NQR_line_MHz": 7.49}, "Zn": {"Vzz_1e21_V_per_m2": -1.27, "asymmetry": 0.0, "isotope": "67Zn", "quadrupole_coupling_size_MHz": 3.75, "highest_NQR_line_MHz": 1.13}, "N": {"Vzz_1e21_V_per_m2": 0.17, "asymmetry": 0.0, "isotope": "14N", "quadrupole_coupling_size_MHz": 0.084, "highest_NQR_line_MHz": 0.063}}}, "structure": {"cell": {"a": 6.18, "c": 15.177}, "sites": [["Sc", "18e", 0.4534, 0, 0.25], ["Zn", "6a", 0, 0, 0.25], ["N", "6b", 0, 0, 0]], "relaxed_in": "r²SCAN", "starting_structure": "a calculated one from the Open Quantum Materials Database"}, "ground_state": {"method": "r²SCAN", "program": "dft", "energy_above_hull_meV_per_atom": 0, "magnetic_order": "none"}, "notes_on_the_results": {"notes": ["Among the atoms of Sc, Vzz lies along 3 different directions.", "At Zn and N, a coarser mesh of k-points may change the gradient by up to a quarter, or by 0.04 × 10²¹ V/m² where it is small.", "The remaining notes are on the crystal's structure and ground state.", "The ground state's bands, in r²SCAN, touch or overlap only slightly, and that functional can close a real gap."]}, "run_times": {"this_property": ["r²SCAN single point with electric field gradients, 2 runs (10 atoms): 8 s (11×11×11 k-mesh) and 13 s (13×13×13 k-mesh) on 16 vCPUs (AMD EPYC)."]}}